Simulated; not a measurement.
{"formula": "RbFeTe2", "space_group": "C2/c", "property": "band gap", "method": {"name": "HSE06, without phonons or spin–orbit coupling, but for the values that name the coupling", "program": "dft", "known_error": "In our tests on 44 magnetic insulators of 3d metals, HSE06 missed the measured gap, mostly an edge of absorption, by 0.7 eV on average, and was usually too wide."}, "notes": ["HSE06 can open a false gap in a magnetic chalcogenide, pnictide or intermetallic compound of V, Cr, Fe, Co or Ni that is really a metal, or make a real gap far too wide: in one of our tests three times the measured one.", "That is with the moments along c, and is only an estimate, since a magnet's band edges may be other states in the two methods.", "Coordinates of k are in the reciprocal axes of the conventional cell.", "The remaining notes are on the crystal's structure and ground state.", "r²SCAN's large moments can open a gap in a chalcogenide or pnictide of Fe, Co or Ni that is really a metal, as FeSe is, though a real gap may also be over twice as wide.", "r²SCAN+rVV10 can choose the wrong magnetic order, or give one to a crystal that really has none."], "structure": {"cell": {"a": 7.811, "b": 12.753, "c": 6.098, "beta": 113.54}, "sites": [["Rb", "4e", 0, 0.1352, 0.25], ["Fe", "4e", 0, 0.5028, 0.25], ["Te", "8f", 0.2002, 0.3846, 0.1061]], "relaxed_in": "r²SCAN+rVV10", "starting_structure": "a guess, made by putting other elements into another crystal's structure, and relaxing or resizing it with learned potentials"}, "values": {"band_gap_eV": 1.37, "gap_type": "indirect", "valence_top_at": "zone-boundary point k = (0, 0, 0.5)", "conduction_bottom_at": "zone-boundary point k = (0.5, 0.5, 0)", "least_direct_gap_eV": 1.54, "least_direct_gap_at": "zone-boundary point k = (0, 1, 0)", "band_gap_with_spin_orbit_eV": 1.26}, "ground_state": {"method": "r²SCAN+rVV10", "program": "dft", "energy_above_hull_meV_per_atom": 0, "band_gap_eV": 0.76, "band_gap_with_spin_orbit_eV": 0.65, "magnetic_order": "antiferromagnetic"}, "notes_on_the_results": {"notes": ["The gap with spin–orbit coupling is HSE06's, less the 0.11 eV that the coupling takes from the gap in r²SCAN+rVV10 on this structure."]}, "run_times": {"this_property": ["HSE06 single point with band energies (8 atoms, 24 k-points, bands at 6 k-points, spin-polarised): 79 s on 16 vCPUs (Intel Xeon)."]}}